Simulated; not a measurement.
{"material": "amorphous SiO₂/largely crystalline HfO₂ with an oxide layer of 75% Ga and 25% Pr", "family": "dipole layers between amorphous silica and largely crystalline hafnia", "design": {"dopant": "Ga", "codopant": "Pr", "share": 25}, "added_cations_1e14_per_cm2": {"Ga": 5.44, "Pr": 1.81}, "method": "Learned potentials made this structure. NEP89 quenched the two films, and PET-MAD relaxed them, and then, with every mass set to 25 u, melted the middle of the stack at 5000 K, held it at 3200 K for 4.5 ps, cooled it to 1400 K in 9 ps and then to 100 K, and relaxed it. r²SCAN in our DFT code at 500 eV (PAW, Γ point, dipole correction) then relaxed it for up to 12 steps, towards 0.12 eV/Å. Atoms tagged 0 stayed where the potentials put them, and those tagged 2 moved as one body. The undoped stacks' and crystalline oxides' values were calculated beforehand in our DFT code, with the same PAW files. A threshold shift is the vacuum step of a blank, which is the same stack with a layer of HfO₂, less this stack's. The learned potential is poor for open 4f shells, so it melted La in place of Pr, and only the DFT relaxation tells the two apart. There Pr is trivalent, with its 4f electrons held in the core, so their levels are left out of the gap.", "check_against_measurements": "This method missed its check: for six elements, differences between mean shifts were 0.32 V off, where 0.25 was allowed and predicting no change gives 0.44. That supports a large change's direction, and not its size. The other quantities are unchecked. No measured shift was compared for Ga. No measured shift was compared for Pr.", "limits": "There is no silicon channel, gate metal or fixed charge, and the layer was put at the interface by hand. The potentials have no explicit long-range electrostatics. PET-MAD's energies favour large dipoles more than r²SCAN's do, so it probably exaggerates differences between layers. The slab's free faces can set its gap. The melt's height is fixed by an assumed volume for each oxide, which the added thickness mostly repeats.", "note": "This is one small glass. Its step scatters from glass to glass by 0.6 to 1.2 V, depending on the layer, so only the mean of many is a prediction. A state's shares are as our DFT code divides it among the atoms, and another division would give other shares.", "caution": "Some of these results are doubtful; see the notes after them.", "zero_of_the_shifts": "The blank only adds HfO₂ to HfO₂, which should shift nothing, yet its vacuum step lies 0.26 ± 0.05 V from that of the stack with no layer, for an unknown cause. So the zero of these shifts is unsure by about that much, and those from the blank were mostly more negative than the measured ones. This layer's mean shift is negative from the blank and positive from the stack with no layer, so the calculation doesn't show which way it moves a threshold.", "threshold_shift_of_all_cells_V": {"mean": -0.034, "standard_error": 0.068, "cells": 127, "mean_from_the_stack_with_no_layer": 0.227}, "r2SCAN": {"vacuum_step_hafnia_less_silica_eV": -2.049, "slab_gap_eV": 3.901, "highest_filled_state_shares": {"O": 0.94, "Si": 0.03, "Hf": 0.0, "Ga": 0.01, "Pr": 0.03}, "lowest_empty_state_shares": {"O": 0.49, "Si": 0.0, "Hf": 0.39, "Ga": 0.1, "Pr": 0.01}, "threshold_shift_V": 0.208, "largest_force_left_eV_per_angstrom": 0.064, "dopants": {"Ga": {"effective_coordination_number": 4.24, "oxygen_bond_angstrom": 1.889, "share_of_its_oxygens_on_Si": 0.38, "share_of_its_oxygens_on_Hf": 0.62}, "Pr": {"effective_coordination_number": 5.05, "oxygen_bond_angstrom": 2.398, "share_of_its_oxygens_on_Si": 0.1, "share_of_its_oxygens_on_Hf": 0.7}}, "Si_O_Si_bridges": 42, "oxygens_on_one_Si": 12, "O_O_bonds": 0}, "structure_from_the_learned_potentials": {"cell_angstrom": [10.5, 10.5, 29.0], "elements": "O Si O Si O O Si Si O Si O Si O O O O Si O O O O Si Si O O O Si O O O O O Si O O O O Si O O O O Si O O Si Si Si O O O Si O O Si O O O O O O Si Si O O O O O Si Si Si Si O Hf O O Hf O O O Hf Hf O O O Hf O Hf O Hf O O Hf O O O O Hf O O O O O Hf Hf O O Hf Hf O O Hf Hf O Hf O O Hf O O O O O O O O Hf O Hf O Hf O O O O O O Hf O O O Hf Hf Hf Ga O O O Ga Ga Ga O O O Ga O O O Pr O O Pr O Ga", "tags": "00111000011111000101011110011001010101110110101111110011011000000000001111222222211212111121222212111111212122222222212111122221112212121111211111111111111111111111", "positions_angstrom": [[10.264, 2.8, 5.486], [2.263, 7.018, 7.03], [2.682, 6.839, 14.648], [8.099, 0.289, 11.971], [3.995, 7.597, 10.671], [3.798, 2.827, 8.275], [10.419, 5.594, 7.526], [8.931, 3.667, 5.995], [3.517, 6.931, 6.027], [4.113, 6.868, 13.961], [5.459, 1.804, 9.935], [4.011, 2.52, 9.89], [9.489, 4.29, 11.56], [5.029, 9.9, 10.944], [2.628, 7.058, 8.611], [5.298, 7.05, 7.851], [6.586, 6.3, 8.443], [8.964, 9.502, 12.31], [7.691, 7.498, 8.508], [8.763, 6.787, 10.732], [1.378, 5.684, 6.847], [5.12, 2.489, 15.404], [4.958, 8.44, 11.63], [9.064, 2.386, 9.878], [0.803, 0.057, 11.062], [4.754, 1.205, 6.334], [3.985, 2.627, 6.671], [7.429, 0.227, 10.492], [1.843, 1.165, 13.166], [5.816, 10.239, 8.304], [1.142, 0.468, 6.116], [6.475, 7.84, 11.606], [9.658, 3.0, 8.556], [4.453, 8.287, 13.181], [2.437, 2.69, 6.122], [2.446, 3.958, 13.163], [10.167, 6.987, 8.302], [7.25, 6.468, 11.238], [3.984, 3.822, 10.864], [7.082, 0.602, 13.208], [7.506, 3.908, 5.208], [1.351, 8.119, 10.545], [5.93, 0.261, 9.88], [3.308, 9.922, 7.426], [5.539, 3.472, 14.178], [5.055, 7.336, 6.264], [0.586, 9.426, 9.968], [9.067, 7.581, 9.339], [6.48, 5.747, 9.988], [9.058, 1.663, 12.277], [9.533, 9.056, 9.713], [3.222, 4.744, 11.989], [1.452, 8.335, 6.522], [1.031, 9.946, 8.522], [2.542, 7.084, 10.221], [2.986, 1.446, 10.567], [5.306, 8.948, 6.04], [2.266, 5.721, 11.065], [9.0, 0.78, 15.374], [5.923, 6.235, 5.398], [10.247, 4.506, 8.708], [1.723, 9.815, 7.101], [6.281, 4.722, 5.97], [6.855, 5.044, 7.459], [4.933, 3.802, 6.042], [8.547, 2.899, 7.377], [9.44, 5.187, 6.304], [0.447, 2.175, 7.971], [0.943, 2.064, 6.401], [4.836, 10.209, 6.999], [1.703, 1.295, 11.561], [9.753, 2.76, 11.29], [0.661, 5.094, 20.155], [7.599, 0.373, 16.876], [0.603, 6.406, 23.728], [0.598, 8.848, 23.79], [9.353, 2.46, 23.367], [2.349, 6.455, 21.77], [4.099, 6.405, 23.727], [2.35, 1.207, 21.786], [2.349, 7.701, 23.359], [6.714, 4.985, 14.524], [9.517, 4.441, 18.216], [9.349, 9.18, 21.977], [4.597, 8.269, 16.735], [5.852, 2.46, 23.367], [4.155, 0.312, 20.063], [7.341, 4.113, 18.429], [6.56, 1.708, 15.665], [4.143, 4.237, 18.339], [5.847, 6.459, 21.769], [2.708, 2.856, 18.722], [0.602, 5.042, 22.251], [2.35, 3.925, 21.97], [7.601, 8.848, 23.792], [0.6, 3.604, 23.786], [7.617, 0.1, 20.198], [9.35, 7.703, 23.36], [7.836, 2.062, 18.546], [3.672, 7.857, 19.601], [7.706, 5.154, 20.135], [4.299, 5.719, 12.781], [0.39, 2.007, 18.555], [9.496, 6.183, 19.569], [4.1, 10.294, 22.268], [8.413, 3.725, 14.143], [9.353, 6.455, 21.773], [2.22, 1.091, 19.546], [7.601, 10.296, 22.27], [5.852, 3.93, 21.972], [7.602, 1.162, 23.745], [2.351, 2.457, 23.368], [0.6, 10.294, 22.268], [9.354, 3.926, 21.968], [7.604, 5.042, 22.249], [0.604, 1.16, 23.744], [4.098, 8.846, 23.788], [9.413, 0.92, 19.529], [4.102, 1.16, 23.743], [1.322, 2.714, 15.915], [4.043, 5.329, 20.153], [9.305, 10.336, 17.882], [4.787, 3.467, 16.661], [5.851, 9.184, 21.98], [7.604, 3.604, 23.782], [5.851, 1.211, 21.786], [5.85, 7.702, 23.359], [0.473, 7.495, 19.235], [4.327, 9.302, 18.313], [5.766, 0.283, 17.952], [4.1, 5.041, 22.251], [2.349, 9.18, 21.977], [5.737, 5.647, 18.193], [9.351, 1.206, 21.787], [7.459, 4.427, 16.456], [7.598, 6.407, 23.722], [0.61, 0.019, 20.189], [2.127, 6.534, 19.643], [6.113, 8.155, 18.868], [5.659, 3.164, 19.283], [4.1, 3.603, 23.784], [0.972, 3.785, 17.57], [6.388, 7.37, 16.897], [6.034, 1.248, 19.684], [2.377, 2.518, 14.291], [7.428, 5.709, 12.686], [7.259, 9.073, 16.208], [10.146, 6.51, 13.725], [9.002, 5.649, 16.556], [5.358, 6.766, 19.839], [9.306, 5.068, 13.107], [2.394, 5.309, 17.979], [2.518, 10.343, 18.012], [0.3, 5.471, 16.224], [0.935, 6.83, 15.046], [0.334, 8.56, 15.478], [8.328, 6.717, 17.954], [7.871, 6.604, 15.368], [8.751, 8.564, 14.26], [5.344, 6.467, 15.013], [0.843, 2.622, 11.212], [0.699, 0.143, 16.361], [3.814, 1.649, 15.055], [7.979, 1.884, 14.213]]}, "structure_after_r2SCAN": {"cell_angstrom": [10.5, 10.5, 29.0], "elements": "O Si O Si O O Si Si O Si O Si O O O O Si O O O O Si Si O O O Si O O O O O Si O O O O Si O O O O Si O O Si Si Si O O O Si O O Si O O O O O O Si Si O O O O O Si Si Si Si O Hf O O Hf O O O Hf Hf O O O Hf O Hf O Hf O O Hf O O O O Hf O O O O O Hf Hf O O Hf Hf O O Hf Hf O Hf O O Hf O O O O O O O O Hf O Hf O Hf O O O O O O Hf O O O Hf Hf Hf Ga O O O Ga Ga Ga O O O Ga O O O Pr O O Pr O Ga", "tags": "00111000011111000101011110011001010101110110101111110011011000000000001111222222211212111121222212111111212122222222212111122221112212121111211111111111111111111111", "positions_angstrom": [[10.264, 2.8, 5.486], [2.263, 7.018, 7.03], [2.666, 6.875, 14.547], [8.049, 0.4, 11.918], [3.972, 7.708, 10.636], [3.798, 2.827, 8.275], [10.419, 5.594, 7.526], [8.931, 3.667, 5.995], [3.517, 6.931, 6.027], [4.1, 6.955, 13.885], [5.469, 1.864, 9.92], [4.016, 2.563, 9.881], [9.485, 4.37, 11.512], [5.041, 10.0, 10.94], [2.628, 7.058, 8.611], [5.298, 7.05, 7.851], [6.586, 6.3, 8.443], [8.901, 9.614, 12.252], [7.691, 7.498, 8.508], [8.757, 6.841, 10.716], [1.378, 5.684, 6.847], [5.114, 2.612, 15.234], [4.949, 8.534, 11.587], [9.069, 2.405, 9.885], [0.785, 0.116, 11.045], [4.754, 1.205, 6.334], [3.985, 2.627, 6.671], [7.445, 0.313, 10.42], [1.806, 1.228, 13.152], [5.816, 10.239, 8.304], [1.142, 0.468, 6.116], [6.454, 7.918, 11.54], [9.658, 3.0, 8.556], [4.44, 8.379, 13.136], [2.437, 2.69, 6.122], [2.483, 4.045, 13.112], [10.167, 6.987, 8.302], [7.23, 6.552, 11.181], [4.008, 3.889, 10.819], [6.995, 0.788, 13.095], [7.506, 3.908, 5.208], [1.33, 8.163, 10.556], [5.936, 0.324, 9.847], [3.308, 9.922, 7.426], [5.541, 3.525, 13.959], [5.055, 7.336, 6.264], [0.566, 9.465, 9.967], [9.074, 7.612, 9.315], [6.455, 5.768, 9.984], [9.051, 1.76, 12.276], [9.52, 9.092, 9.687], [3.262, 4.816, 11.937], [1.452, 8.335, 6.522], [1.031, 9.946, 8.522], [2.533, 7.149, 10.208], [2.986, 1.506, 10.576], [5.306, 8.948, 6.04], [2.283, 5.791, 11.057], [8.966, 0.884, 15.203], [5.923, 6.235, 5.398], [10.247, 4.506, 8.708], [1.723, 9.815, 7.101], [6.281, 4.722, 5.97], [6.855, 5.044, 7.459], [4.933, 3.802, 6.042], [8.547, 2.899, 7.377], [9.44, 5.187, 6.304], [0.447, 2.175, 7.971], [0.943, 2.064, 6.401], [4.836, 10.209, 6.999], [1.686, 1.351, 11.54], [9.757, 2.841, 11.274], [0.588, 5.264, 19.936], [7.563, 0.505, 16.705], [0.525, 6.604, 23.513], [0.52, 9.045, 23.574], [9.274, 2.657, 23.152], [2.27, 6.653, 21.554], [4.02, 6.602, 23.511], [2.271, 1.405, 21.57], [2.27, 7.899, 23.143], [6.646, 5.08, 14.373], [9.442, 4.605, 18.033], [9.271, 9.378, 21.761], [4.575, 8.49, 16.484], [5.773, 2.657, 23.152], [4.083, 0.488, 19.852], [7.264, 4.28, 18.256], [6.561, 1.884, 15.552], [4.075, 4.42, 18.106], [5.768, 6.657, 21.553], [2.648, 3.048, 18.529], [0.524, 5.24, 22.036], [2.271, 4.123, 21.755], [7.522, 9.045, 23.576], [0.522, 3.802, 23.571], [7.545, 0.272, 19.988], [9.271, 7.901, 23.144], [7.772, 2.24, 18.388], [3.578, 8.038, 19.339], [7.637, 5.34, 19.939], [4.351, 5.798, 12.721], [0.329, 2.192, 18.378], [9.426, 6.369, 19.363], [4.021, 10.492, 22.052], [8.428, 3.883, 14.092], [9.274, 6.653, 21.557], [2.153, 1.276, 19.334], [7.523, 10.493, 22.054], [5.773, 4.128, 21.757], [7.523, 1.36, 23.529], [2.272, 2.655, 23.152], [0.522, 10.492, 22.053], [9.275, 4.123, 21.753], [7.525, 5.239, 22.034], [0.525, 1.358, 23.529], [4.02, 9.044, 23.572], [9.351, 1.104, 19.335], [4.023, 1.358, 23.528], [1.286, 2.838, 15.783], [3.962, 5.511, 19.941], [9.279, 10.513, 17.7], [4.742, 3.666, 16.427], [5.773, 9.382, 21.765], [7.525, 3.802, 23.567], [5.772, 1.409, 21.57], [5.771, 7.9, 23.143], [0.402, 7.675, 19.051], [4.253, 9.494, 18.06], [5.713, 0.447, 17.748], [4.021, 5.239, 22.036], [2.271, 9.378, 21.761], [5.668, 5.829, 18.008], [9.272, 1.404, 21.571], [7.374, 4.602, 16.304], [7.52, 6.605, 23.507], [0.547, 0.207, 19.986], [2.053, 6.71, 19.426], [6.032, 8.345, 18.662], [5.566, 3.334, 19.066], [4.021, 3.8, 23.568], [0.906, 3.97, 17.399], [6.339, 7.528, 16.691], [5.961, 1.422, 19.47], [2.387, 2.613, 14.211], [7.407, 5.774, 12.601], [7.248, 9.215, 16.025], [10.135, 6.678, 13.602], [8.933, 5.787, 16.367], [5.27, 6.954, 19.618], [9.294, 5.219, 13.02], [2.332, 5.498, 17.765], [2.447, 10.55, 17.79], [0.242, 5.616, 16.069], [0.926, 6.977, 14.916], [0.387, 8.719, 15.347], [8.272, 6.887, 17.758], [7.823, 6.749, 15.176], [8.825, 8.703, 14.226], [5.3, 6.544, 14.958], [0.844, 2.691, 11.206], [0.655, 0.369, 16.176], [3.816, 1.729, 14.969], [7.971, 2.047, 14.06]]}, "notes_on_the_results": {"known_limit": "Where our DFT code holds a lanthanide's 4f shell in the core, it uses pslibrary's PAW files with an added f projector. That projector was set by agreement with VASP, so a repeat in VASP isn't wholly independent. "}, "run_times": ["melt and quench of 2 cells with the learned potential PET-MAD, 64 runs (164 atoms): 2,189 to 5,315 s each on 4 vCPUs (AMD EPYC, Intel Xeon).", "r²SCAN relaxation in our DFT code, 127 runs (164 atoms): 112 to 1,288 s each on 16 vCPUs (AMD EPYC, Intel Xeon).", "HSE06 single point in our DFT code, 4 runs (164 atoms): 423 to 804 s each on 16 vCPUs (AMD EPYC, Intel Xeon).", "r²SCAN relaxation in our DFT code (164 atoms): 599 s on 16 vCPUs (AMD EPYC)."]}